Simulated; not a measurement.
{"material": "YZn on ZnO(000-1)", "family": "contacts to zinc oxide and gallium oxide", "design": {"semiconductor": "ZnO", "face": "(000-1)", "contact": "YZn"}, "name": "YZn on ZnO(000-1)", "semiconductor": "ZnO", "semiconductor_face": "(000-1)", "contact": "YZn", "contact_structure": "relaxed from COD 1541248", "contact_space_group": "Pm-3m", "spin": "none, so any magnetic order is left out", "terminating_element": null, "segregated_element": null, "method": "Periodic cells of alternating semiconductor and contact, each with two interfaces and its own orientation of the contact, which takes the strain. The learned potential PET-MAD chose each cell's endings and arrangement. Our DFT code then relaxed all but the semiconductor's middle in r²SCAN (PAW, 480 eV). A barrier joins r²SCAN's Fermi level to the bulk's HSE06 band edges through the electrostatic potential in that middle, with spin–orbit coupling in the valence edge. It is the named face's, and the interface energy is the mean of that face's and the opposite one's. The interface energy is against the bulk semiconductor and the strained contact, whose strain energy is the learned potential's, at the chemical potentials given, which are in the middle of any range that is left free, and against the pure element for any added atoms. That with no reservoir has each cell at the potentials that favour it least, of those that the two crystals allow. A relaxation has settled once its forces are under 0.12 eV/Å and the next step promises under 0.03 eV, or once they are under 0.35 eV/Å and two steps have gained under 0.03 eV.", "check_against_measurements": {"summary": "This method failed its comparison with measurements on such contacts. Against published electron barriers of 28 contacts on ZnO and β-Ga₂O₃, it was 0.57 eV off (root mean square), and 0.28 eV too low on average. The difference between two contacts was 0.75 eV off, which is worse than the 0.25 eV of predicting none, as it makes barriers vary with the metal far more than measured ones do. Compounds and interface energies are unchecked. That comparison came before the search was made to favour stoichiometric faces, and a rerun of most of its cases was still worse than predicting none. The calculated gaps of ZnO and β-Ga₂O₃ are only 2.50 and 4.19 eV, against a measured 3.35 (as quoted in Allen's thesis, University of Canterbury, 2008) and 4.88 (as quoted by Mock et al., Physical Review B 96, 245205, 2017), so hole barriers are probably too low. So these values are this method's, and aren't known to be a real contact's.", "properties": {}}, "notes": ["on this polar face the barrier is rough, as the potential's slope in the semiconductor's middle is followed in a straight line to the face", "every interface is clean and at 0 K; the search lets the outer 3 to 4 Å of each crystal mix, which for a reactive metal can take up most or all of the contact, as that may be only 11 Å thick", "the search is short and can miss the lowest arrangement, and the barriers have no image lowering or band bending", "the k-mesh is shifted to leave out the zone's centre, so states at a band's very edge aren't sampled; a negative barrier means that the Fermi level lies in the band, and its size is rough", "VASP supplied the band edges' small steps from the k-mesh to the true extrema, and the spin–orbit shift", "in choosing the cells, any more or less O than a stoichiometric face has was priced at whichever end of the semiconductor's range of chemical potentials favours it least", "the search could add or remove outer atoms, so the element that meets the contact needn't be the one that usually ends this face"], "caution": "Some of these results are doubtful; see the notes after them.", "electron_barrier_eV": -0.7, "hole_barrier_eV": 3.2, "hse06_band_gap_eV": 2.5, "interface_energy_J_per_m2": -4.44, "interface_energy_with_no_reservoir_J_per_m2": -3.77, "values_are": "means over the cells", "cells_without_a_result": 0, "barrier_standard_error_eV": 0.27, "barrier_standard_error_is": "from the 0.27 eV by which such a contact's cells usually scatter", "chemical_potentials_against_the_elements_eV": {"Zn": -0.41, "O": -2.87, "Y": -0.41}, "cells": [{"contact_face": "(111)", "contact_strains_percent": [-1.9, -1.9], "area_angstrom2": 63.6, "formula": "O72Y22Zn81", "electron_barrier_eV": -0.7, "hole_barrier_eV": 3.2, "interface_energy_J_per_m2": -4.44, "rough_electron_barrier_at_the_opposite_face_eV": -0.18, "depth_of_the_deepest_atom_whose_bonding_differs_from_the_bulks_angstrom": 5.3, "k_mesh": [4, 4, 1], "largest_force_eV_per_angstrom": 0.152, "relaxation_settled": true, "thickest_mixed_layer_angstrom": 4.6, "contact_atoms": 40, "contact_atoms_over_3.6_angstrom_from_the_semiconductors": 13, "structure_from_the_learned_potential": {"lattice_angstrom": [[6.478, 5.61, 0.0], [-8.097, 2.805, 0.0], [-9.253, -0.849, 39.968]], "species": ["Zn", "Zn", "Zn", "Zn", "Zn", "Zn", "Zn", "Y", "Y", "Y", "O", "O", "O", "O", "O", "O", "O", "O", "Y", "Y", "Y", "Y", "O", "O", "O", "O", "O", "O", "Zn", "O", "Zn", "Zn", "Zn", "Zn", "Zn", "O", "Zn", "O", "O", "O", "O", "O", "O", "Zn", "Zn", "Zn", "Zn", "Zn", "Zn", "Zn", "Zn", "Zn", "Zn", "Zn", "Zn", "Zn", "O", "O", "O", "O", "O", "O", "O", "Zn", "Zn", "Zn", "Zn", "Zn", "Zn", "Zn", "O", "O", "O", "O", "O", "O", "O", "Zn", "Zn", "Zn", "Zn", "Zn", "Zn", "Zn", "O", "O", "O", "O", "O", "O", "O", "Zn", "Zn", "Zn", "Zn", "Zn", "Zn", "Zn", "O", "O", "O", "O", "O", "O", "O", "Zn", "Zn", "Zn", "Zn", "Zn", "Zn", "Zn", "O", "O", "O", "O", "O", "O", "O", "Zn", "Zn", "Zn", "Zn", "Zn", "Zn", "Zn", "O", "O", "O", "O", "O", "O", "O", "Zn", "Zn", "Zn", "Zn", "Y", "O", "O", "O", "O", "Y", "O", "O", "Y", "Y", "Y", "O", "Zn", "O", "Zn", "Zn", "Zn", "Y", "Zn", "Zn", "Zn", "Zn", "Zn", "Y", "Y", "Y", "Zn", "Zn", "Zn", "Y", "Y", "Y", "Zn", "Zn", "Zn", "Y", "Y", "Y"], "cartesian_positions_angstrom": [[2.522, 1.137, -17.37], [-0.818, 5.065, -17.549], [4.062, 6.028, -17.291], [1.449, 6.623, -17.893], [-0.306, 2.304, -17.75], [4.585, 3.194, -17.387], [4.282, 4.596, -15.046], [0.369, 1.64, -14.871], [1.146, 7.38, -14.912], [-1.98, 4.651, -14.812], [1.941, 3.184, -14.558], [-3.683, 3.213, -14.319], [5.367, 5.892, -14.135], [2.497, 5.9, -14.076], [-0.397, 6.016, -13.914], [-0.821, 3.123, -13.744], [-6.467, 3.182, -13.519], [-3.17, 6.007, -13.59], [1.012, 4.559, -12.959], [-2.532, 1.679, -13.077], [-1.696, 7.415, -12.627], [-4.773, 4.646, -12.917], [2.578, 3.504, -11.644], [-3.374, 3.3, -11.458], [1.573, 6.362, -11.222], [-1.568, 0.417, -11.493], [-0.087, 3.961, -10.86], [-6.443, 3.734, -10.148], [3.244, 5.205, -10.899], [-1.545, 6.817, -10.275], [-1.789, 3.15, -10.451], [-4.832, 2.534, -10.349], [0.096, 5.757, -10.094], [-0.289, 0.347, -9.989], [1.346, 2.789, -10.293], [3.216, 5.17, -9.005], [-1.723, 6.418, -8.248], [-1.09, 1.958, -9.108], [-4.649, 2.628, -8.24], [0.084, 5.499, -7.886], [1.506, 2.695, -7.609], [-0.019, -0.144, -7.57], [-3.281, 5.504, -7.507], [-2.969, 3.527, -7.628], [-1.936, 0.67, -7.792], [-0.394, 3.431, -7.765], [-6.403, 3.571, -8.054], [1.971, 6.263, -7.779], [3.176, 3.678, -7.854], [-4.874, 2.778, -5.297], [-3.237, 5.642, -5.479], [-1.618, 2.808, -5.633], [-0.0, 5.587, -5.62], [-0.04, -0.01, -5.55], [1.619, 2.82, -5.52], [3.271, 5.65, -5.7], [-6.498, 3.739, -4.974], [3.241, 3.772, -4.936], [-3.266, 3.742, -4.928], [-1.582, 6.53, -4.958], [-1.601, 0.971, -4.894], [-0.001, 3.758, -4.934], [1.594, 6.524, -4.932], [-6.478, 3.74, -2.929], [3.239, 3.74, -2.929], [-3.239, 3.74, -2.929], [-1.619, 6.545, -2.929], [-1.619, 0.935, -2.929], [0.0, 3.74, -2.929], [1.619, 6.545, -2.929], [-4.858, 2.805, -2.296], [-3.239, 5.61, -2.296], [-1.619, 2.805, -2.296], [0.0, 5.61, -2.296], [0.0, 0.0, -2.296], [1.619, 2.805, -2.296], [3.239, 5.61, -2.296], [-4.858, 2.805, -0.316], [-3.239, 5.61, -0.316], [-1.619, 2.805, -0.316], [0.0, 5.61, -0.316], [0.0, 0.0, -0.316], [1.619, 2.805, -0.316], [3.239, 5.61, -0.316], [-6.478, 3.74, 0.316], [3.239, 3.74, 0.316], [-3.239, 3.74, 0.316], [-1.619, 6.545, 0.316], [-1.619, 0.935, 0.316], [0.0, 3.74, 0.316], [1.619, 6.545, 0.316], [-6.478, 3.74, 2.296], [3.239, 3.74, 2.296], [-3.239, 3.74, 2.296], [-1.619, 6.545, 2.296], [-1.619, 0.935, 2.296], [0.0, 3.74, 2.296], [1.619, 6.545, 2.296], [-4.858, 2.805, 2.929], [-3.239, 5.61, 2.929], [-1.619, 2.805, 2.929], [0.0, 5.61, 2.929], [0.0, 0.0, 2.929], [1.619, 2.805, 2.929], [3.239, 5.61, 2.929], [-4.871, 2.729, 4.902], [-3.226, 5.628, 4.898], [-1.641, 2.788, 4.885], [-0.018, 5.651, 4.89], [-0.046, -0.009, 4.896], [1.693, 2.817, 4.874], [3.224, 5.61, 4.903], [-6.49, 3.739, 5.445], [3.278, 3.759, 5.638], [-3.271, 3.748, 5.493], [-1.628, 6.551, 5.643], [-1.647, 0.93, 5.577], [0.021, 3.739, 5.408], [1.614, 6.484, 5.655], [-6.551, 3.764, 7.36], [-3.345, 3.717, 7.413], [0.082, 3.735, 7.323], [3.305, 3.842, 7.586], [-1.672, 0.995, 7.542], [-1.586, 6.597, 7.596], [1.567, 6.367, 7.651], [-4.943, 2.731, 7.996], [-1.633, 2.91, 8.006], [-0.117, 5.46, 8.329], [1.656, 2.822, 8.083], [-0.022, 0.077, 8.17], [-3.177, 5.522, 8.362], [3.298, 5.661, 8.437], [-5.439, 2.853, 9.83], [1.899, 2.445, 10.0], [-3.631, 6.076, 10.21], [-7.877, 3.332, 10.128], [-1.383, 4.167, 9.809], [-4.389, 1.87, 11.038], [-2.411, 7.471, 10.949], [2.759, 3.905, 10.859], [-1.124, 1.992, 10.736], [3.572, 5.985, 10.789], [-3.007, 4.629, 11.348], [-0.291, 4.653, 11.707], [-1.512, 6.235, 12.545], [-4.507, 3.448, 12.484], [-0.184, 2.744, 12.532], [0.186, 7.51, 13.297], [2.864, 3.652, 13.816], [1.812, 1.993, 13.278], [1.626, 6.603, 14.449], [4.566, 5.35, 14.22], [-2.467, 2.144, 14.414], [-7.055, 3.284, 14.758], [-2.717, 4.473, 15.102], [2.515, 4.998, 16.075], [0.094, 6.426, 16.59], [-5.426, 5.206, 16.668], [-1.577, 1.011, 16.48], [-0.196, 3.587, 16.845], [-4.068, 2.511, 17.118], [-2.881, 6.634, 16.976], [-7.144, 3.344, 17.642], [2.41, 5.076, 18.603], [-2.402, 4.282, 18.837], [-0.348, 6.785, 19.672], [-5.642, 4.776, 19.754], [-1.229, 1.159, 19.539], [0.127, 3.908, 19.751], [-3.942, 2.224, 20.057], [-3.383, 6.627, 19.807], [-7.393, 3.081, 23.25], [2.356, 5.156, 21.576], [-2.4, 4.232, 21.738]]}, "structure_relaxed_in_r2scan": {"lattice_angstrom": [[6.478, 5.61, 0.0], [-8.097, 2.805, 0.0], [-9.854, -1.343, 40.183]], "species": ["Zn", "Zn", "Zn", "Zn", "Zn", "Zn", "Zn", "Y", "Y", "Y", "O", "O", "O", "O", "O", "O", "O", "O", "Y", "Y", "Y", "Y", "O", "O", "O", "O", "O", "O", "Zn", "O", "Zn", "Zn", "Zn", "Zn", "Zn", "O", "Zn", "O", "O", "O", "O", "O", "O", "Zn", "Zn", "Zn", "Zn", "Zn", "Zn", "Zn", "Zn", "Zn", "Zn", "Zn", "Zn", "Zn", "O", "O", "O", "O", "O", "O", "O", "Zn", "Zn", "Zn", "Zn", "Zn", "Zn", "Zn", "O", "O", "O", "O", "O", "O", "O", "Zn", "Zn", "Zn", "Zn", "Zn", "Zn", "Zn", "O", "O", "O", "O", "O", "O", "O", "Zn", "Zn", "Zn", "Zn", "Zn", "Zn", "Zn", "O", "O", "O", "O", "O", "O", "O", "Zn", "Zn", "Zn", "Zn", "Zn", "Zn", "Zn", "O", "O", "O", "O", "O", "O", "O", "Zn", "Zn", "Zn", "Zn", "Zn", "Zn", "Zn", "O", "O", "O", "O", "O", "O", "O", "Zn", "Zn", "Zn", "Zn", "Y", "O", "O", "O", "O", "Y", "O", "O", "Y", "Y", "Y", "O", "Zn", "O", "Zn", "Zn", "Zn", "Y", "Zn", "Zn", "Zn", "Zn", "Zn", "Y", "Y", "Y", "Zn", "Zn", "Zn", "Y", "Y", "Y", "Zn", "Zn", "Zn", "Y", "Y", "Y"], "cartesian_positions_angstrom": [[3.11, 2.186, -17.533], [0.061, 5.549, -17.478], [5.092, 6.608, -17.674], [2.465, 6.725, -17.986], [0.652, 3.047, -17.87], [4.888, 3.834, -18.024], [6.5, 4.773, -16.444], [0.522, 1.948, -15.009], [1.169, 7.623, -14.952], [-1.938, 4.811, -14.905], [2.093, 3.353, -14.255], [-3.658, 3.424, -14.429], [5.341, 6.073, -14.402], [2.482, 6.166, -13.976], [-0.39, 6.178, -13.917], [-0.742, 3.313, -13.858], [-6.466, 3.402, -13.594], [-3.222, 6.204, -13.76], [0.97, 4.749, -12.873], [-2.424, 1.956, -13.108], [-1.738, 7.62, -12.821], [-4.758, 4.812, -12.837], [2.58, 3.699, -11.458], [-3.255, 3.516, -11.735], [1.696, 6.586, -11.05], [-1.546, 0.52, -11.631], [-0.185, 4.283, -11.005], [-6.211, 3.842, -10.167], [3.315, 5.398, -10.723], [-1.528, 6.99, -10.349], [-1.902, 3.652, -10.252], [-4.524, 2.8, -10.372], [0.128, 5.988, -10.089], [-0.158, 0.476, -10.154], [1.178, 2.92, -10.304], [3.541, 5.69, -8.822], [-1.788, 6.606, -8.308], [-0.558, 2.225, -9.418], [-4.821, 2.747, -7.522], [0.002, 5.574, -8.009], [1.621, 2.889, -7.593], [0.014, 0.027, -7.574], [-3.326, 5.704, -7.502], [-3.283, 3.842, -8.255], [-1.614, 1.273, -7.877], [-0.313, 3.552, -7.8], [-6.398, 3.77, -8.111], [1.902, 6.369, -7.673], [3.21, 4.08, -7.679], [-4.839, 2.85, -5.505], [-3.218, 5.599, -5.508], [-1.628, 2.765, -5.748], [0.004, 5.61, -5.488], [-0.012, 0.017, -5.566], [1.618, 2.831, -5.538], [3.22, 5.647, -5.599], [-6.485, 3.767, -4.934], [3.249, 3.738, -4.899], [-3.186, 3.727, -4.92], [-1.595, 6.555, -4.945], [-1.629, 0.928, -4.888], [-0.016, 3.753, -4.932], [1.57, 6.587, -4.884], [-6.478, 3.74, -2.929], [3.239, 3.74, -2.929], [-3.239, 3.74, -2.929], [-1.619, 6.545, -2.929], [-1.619, 0.935, -2.929], [0.0, 3.74, -2.929], [1.619, 6.545, -2.929], [-4.858, 2.805, -2.296], [-3.239, 5.61, -2.296], [-1.619, 2.805, -2.296], [0.0, 5.61, -2.296], [0.0, 0.0, -2.296], [1.619, 2.805, -2.296], [3.239, 5.61, -2.296], [-4.858, 2.805, -0.316], [-3.239, 5.61, -0.316], [-1.619, 2.805, -0.316], [0.0, 5.61, -0.316], [0.0, 0.0, -0.316], [1.619, 2.805, -0.316], [3.239, 5.61, -0.316], [-6.478, 3.74, 0.316], [3.239, 3.74, 0.316], [-3.239, 3.74, 0.316], [-1.619, 6.545, 0.316], [-1.619, 0.935, 0.316], [0.0, 3.74, 0.316], [1.619, 6.545, 0.316], [-6.478, 3.74, 2.296], [3.239, 3.74, 2.296], [-3.239, 3.74, 2.296], [-1.619, 6.545, 2.296], [-1.619, 0.935, 2.296], [0.0, 3.74, 2.296], [1.619, 6.545, 2.296], [-4.858, 2.805, 2.929], [-3.239, 5.61, 2.929], [-1.619, 2.805, 2.929], [0.0, 5.61, 2.929], [0.0, 0.0, 2.929], [1.619, 2.805, 2.929], [3.239, 5.61, 2.929], [-4.84, 2.751, 4.909], [-3.209, 5.621, 4.9], [-1.636, 2.799, 4.884], [-0.01, 5.646, 4.892], [-0.04, -0.006, 4.896], [1.678, 2.824, 4.88], [3.234, 5.626, 4.899], [-6.478, 3.733, 5.428], [3.285, 3.765, 5.583], [-3.243, 3.752, 5.552], [-1.614, 6.557, 5.636], [-1.636, 0.95, 5.597], [0.01, 3.741, 5.442], [1.614, 6.497, 5.639], [-6.49, 3.739, 7.349], [-3.259, 3.734, 7.502], [0.037, 3.735, 7.348], [3.326, 3.851, 7.532], [-1.639, 1.022, 7.561], [-1.577, 6.608, 7.614], [1.567, 6.399, 7.634], [-4.889, 2.738, 7.991], [-1.598, 2.903, 8.192], [-0.094, 5.473, 8.335], [1.682, 2.838, 7.976], [0.009, 0.1, 8.182], [-3.202, 5.608, 8.364], [3.293, 5.666, 8.416], [-5.255, 2.999, 9.869], [1.82, 2.455, 9.87], [-3.602, 6.092, 10.214], [-7.749, 3.333, 10.13], [-1.161, 4.197, 10.019], [-3.788, 2.285, 10.837], [-2.563, 7.757, 10.929], [2.716, 3.929, 10.827], [0.06, 2.566, 10.826], [3.532, 5.962, 10.676], [-2.767, 4.9, 11.454], [-0.04, 5.313, 11.565], [-1.484, 6.524, 12.547], [-4.12, 3.524, 12.591], [1.172, 3.776, 12.473], [0.26, 7.817, 13.16], [3.684, 3.211, 14.622], [2.417, 2.154, 13.346], [1.559, 6.714, 14.384], [3.932, 5.746, 14.031], [-1.632, 2.422, 14.349], [-6.905, 3.65, 14.599], [-2.221, 4.7, 15.036], [2.547, 5.118, 16.146], [0.008, 6.61, 16.372], [-5.475, 5.274, 16.873], [-1.452, 1.046, 16.428], [-0.097, 3.704, 16.915], [-3.974, 2.561, 16.89], [-2.904, 6.662, 17.101], [-7.132, 3.299, 17.584], [2.601, 4.961, 18.7], [-2.406, 4.195, 18.821], [-0.185, 6.616, 19.519], [-5.447, 4.597, 19.688], [-1.145, 1.112, 19.561], [0.435, 3.706, 19.812], [-3.82, 2.147, 19.951], [-3.29, 6.558, 20.038], [-6.2, 3.37, 25.064], [2.4, 5.177, 21.677], [-1.855, 4.256, 21.638]]}}], "notes_on_the_results": {"notes": ["in cell 1 one or more of the contact's atoms have at least four O neighbours, as in their oxide, which the mixed layer's thickness can miss; the barrier is that of this reacted interface", "at electron barriers under 0.37 eV the Fermi level is inside r²SCAN's own conduction band, whose electrons may hold the barrier up", "in its cell the two crystals have mixed, so the interface isn't abrupt: the barrier there is that of the mixed layer found, and not of the contact's own crystal and face, and the interface energy includes the heat of that reaction, as far as this thin cell and short search let it go", "the search could add or remove atoms at the chemical potentials given, as if from a reservoir, and the interface energy includes what that gained; had the two crystals been their only source, with pure elements left over, the same cells would give −3.77 J/m², or less if those elements reacted in turn", "in cell 1 the thin contact has sheared, changed its structure or lost its order, as most atoms in its middle have left its crystal's sites, and the interface energy includes what that gained"]}, "run_times": ["structure search with the learned potential PET-MAD (175 atoms): 731 s on 16 vCPUs (AMD EPYC).", "r²SCAN relaxation in our DFT code (175 atoms): 1,237 s on 16 vCPUs (Intel Xeon).", "r²SCAN single point in our DFT code (175 atoms): 1,802 s on 16 vCPUs (Intel Xeon)."]}